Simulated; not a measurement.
{"formula": "InAlP2S8", "space_group": "P222", "property": "orbital make-up of the electronic states", "method": {"name": "r²SCAN+rVV10, with Löwdin's projections of the states", "program": "our DFT code", "known_error": "In our tests on 61 crystals, our DFT code and VASP agreed within 0.05 eV on a centre and 1 point on a share nine times in ten, but another choice of orbitals often changes a share by 10 to 60% of itself, and typically moves a centre by 0.1 eV, or by 0.3 for an early metal's d and 0.7 for a metal's p."}, "notes": ["Our DFT code projects the states on free atoms' orbitals, made orthogonal by Löwdin's method, and our own script averages over energy, so counts and shares are approximate.", "A shell's centre is the mean energy of the middle 80% of its filled states, over all its element's atoms, and its marks are the means around their 10% and 90% points. Its count includes its share of the bonds, so a formally empty shell has one too.", "Energies are from the valence-band top, and states are counted down to −17 eV. A shell may have gaps between its marks, so its centre is a mean and needn't be a level. Weight in a distant band can pull a mark far out, and the centre too.", "The shares of the highest filled and the lowest empty state are means over any states that are degenerate with them. Those within 0.3 eV can differ, since a flatter band nearby can outweigh that state.", "The rest of the states lies in shells that aren't named, such as most elements' outer s, or in no orbital, as between the atoms.", "These states are calculated without spin–orbit coupling, which would split In 5p.", "The remaining notes are on the crystal's structure and ground state.", "The gap in r²SCAN+rVV10 is typically 20 to 30% too narrow, by our tests."], "values": {"filled_shells": {"In 5s": {"electrons_per_atom": 0.9, "centre_eV": -6.11, "lower_mark_eV": -13.2, "upper_mark_eV": -4.0}, "In 5p": {"electrons_per_atom": 1.5, "centre_eV": null, "lower_mark_eV": null, "upper_mark_eV": -1.3}, "Al 3p": {"electrons_per_atom": 1.6, "centre_eV": null, "lower_mark_eV": null, "upper_mark_eV": -1.7}, "P 3p": {"electrons_per_atom": 2.8, "centre_eV": null, "lower_mark_eV": null, "upper_mark_eV": -4.4}, "S 3p": {"electrons_per_atom": 4.5, "centre_eV": -2.43, "lower_mark_eV": -5.7, "upper_mark_eV": -0.5}}, "shares_within_0.3_eV_of_the_valence_band_top_percent": {"S 3p": 97, "the rest": 2}, "shares_within_0.3_eV_of_the_conduction_band_bottom_percent": {"S 3p": 45, "In 5s": 25, "P 3p": 8, "In 5p": 1, "Al 3p": 1, "the rest": 20}, "shares_of_the_highest_filled_state_percent": {"S 3p": 98, "the rest": 1}, "shares_of_the_lowest_empty_state_percent": {"S 3p": 36, "In 5s": 33, "P 3p": 19, "Al 3p": 1, "the rest": 10}}, "structure": {"cell": {"a": 5.658, "b": 6.095, "c": 9.413}, "sites": [["In", "1a", 0, 0, 0], ["Al", "1g", 0, 0.5, 0.5], ["P", "1c", 0, 0.5, 0], ["P", "1h", 0.5, 0.5, 0.5], ["S", "4u", 0.2125, 0.2977, 0.122], ["S", "4u", 0.276, 0.3012, 0.6146]], "relaxed_in": "r²SCAN+rVV10", "starting_structure": "a calculated one, made by putting other elements into a structure from the Materials Project or the Crystallography Open Database and relaxing it with the learned potential PET-OMat"}, "ground_state": {"method": "r²SCAN+rVV10", "program": "our DFT code", "energy_above_hull_meV_per_atom": 67, "magnetic_order": "none"}, "notes_on_the_results": {"notes": ["Part of In 5p lies far down, among the s bands, which pull its lower mark down to −14.5 eV, and can pull its centre too, which comes out at −5.61 eV, so neither is given as a value.", "Part of Al 3p lies far down, among the s bands, which pull its lower mark down to −14.7 eV, and can pull its centre too, which comes out at −6.59 eV, so neither is given as a value.", "Part of P 3p lies far down, among the s bands, which pull its lower mark down to −13.2 eV, and can pull its centre too, which comes out at −7.46 eV, so neither is given as a value."]}, "run_times": {"this_property": ["Our DFT code, r²SCAN+rVV10 single point with density of states (12 atoms, 60 k-points, 540-point k-mesh for the density of states): 24 s on 16 vCPUs (AMD EPYC)."]}}